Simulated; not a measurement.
{"series": "CH3C(C)O*, on the clean faces of conductors", "what_changes": "the face", "about": "These values are gathered from the members' own records, and the series may have further members that aren't given here. A pair of members is compared in the methods that have both. The methods disagree on it if two put it in opposite orders, each by more than any stated margin, and it's otherwise too close to tell if one is within that margin. Signs are counted likewise. A percentage is null where the mean size is within the margin. Agreement between methods doesn't show that they're right.", "quantities": [{"quantity": "the energy of 3 CH4(g) + H2O(g) → CH3C(C)O* + 5.5 H2(g), in eV", "methods_and_checks": ["Plane-wave PAW DFT. rev-vdW-DF2 made the structures and vibrations, from starts that learned potentials proposed, and r²SCAN+rVV10, optB88-vdW and RPBE are single points on those structures. optB88-vdW is close kin to rev-vdW-DF2, so their agreement shows little, and RPBE has no dispersion, so it binds large fragments too weakly. A star marks what is adsorbed. Each fragment is alone in its cell on a clean face, where a film that grows is crowded and rough. Energies are electronic, with no zero-point energy unless they say so. Against 9 binding energies of H, O and small molecules on Ru, Rh and Ir, derived from measurements, the mean absolute error was 0.33 eV (29% of the mean size) in rev-vdW-DF2, 0.49 (43%) in r²SCAN+rVV10, 0.33 (29%) in optB88-vdW and 0.29 (25%) in RPBE. In rev-vdW-DF2, all of them were too strong. RPBE's error is mostly that of NH₃ and two alkanes, which it binds too weakly or not at all. In rev-vdW-DF2, 7 differences between them of over 0.2 eV (0.61 on average) were 25% off, and 100% had the right sign. So rev-vdW-DF2 missed our pass mark (0.2 eV and 25%, with differences under 50% off and 85% right in sign). Trends between faces are barely tested. No measured case had a halogen, a precursor or a large ligand, or was on Mo or a compound."], "members": [{"member": "Co(0001)", "rev-vdW-DF2": 3.24, "r²SCAN+rVV10": 3.92, "optB88-vdW": 3.2, "RPBE": 4.59}, {"member": "Cu(111)", "rev-vdW-DF2": 4.53, "r²SCAN+rVV10": 4.75, "optB88-vdW": 4.46, "RPBE": 5.62}, {"member": "Ir(111)", "rev-vdW-DF2": 2.83, "r²SCAN+rVV10": 3.14, "optB88-vdW": 2.8, "RPBE": 3.84}, {"member": "MnP-type RhSi(011)", "rev-vdW-DF2": 3.12, "r²SCAN+rVV10": 3.43, "optB88-vdW": 3.06, "RPBE": 4.18}, {"member": "Mo(110)", "rev-vdW-DF2": 1.64, "r²SCAN+rVV10": 1.91, "optB88-vdW": 1.61, "RPBE": 2.96}, {"member": "Mo(321)", "rev-vdW-DF2": 1.07, "r²SCAN+rVV10": 1.28, "optB88-vdW": 1.08, "RPBE": 2.38}, {"member": "Ni(111)", "rev-vdW-DF2": 3.21, "r²SCAN+rVV10": 3.59, "optB88-vdW": 3.14, "RPBE": 4.38}, {"member": "Pt(111)", "rev-vdW-DF2": 3.03, "r²SCAN+rVV10": 3.28, "optB88-vdW": 2.99, "RPBE": 4.04}, {"member": "Rh(111)", "rev-vdW-DF2": 2.93, "r²SCAN+rVV10": 3.17, "optB88-vdW": 2.92, "RPBE": 4.21}, {"member": "Ru(0001)", "rev-vdW-DF2": 2.58, "r²SCAN+rVV10": 2.86, "optB88-vdW": 2.57, "RPBE": 3.88}, {"member": "Ru(10-15)", "rev-vdW-DF2": 1.66, "r²SCAN+rVV10": 1.84, "optB88-vdW": 1.7, "RPBE": 3.15}, {"member": "RuAl(100)", "rev-vdW-DF2": 2.34, "r²SCAN+rVV10": 2.82, "optB88-vdW": 2.21, "RPBE": 3.36}], "agreement": {"margin": 0.05, "all methods but RPBE": {"on_each_member's_sign": {"agree": 12, "disagree": 0}, "on_each_pair's_order": {"agree": 62, "disagree": 1, "too_close_to_tell": 3}}, "all methods": {"on_each_member's_sign": {"agree": 12, "disagree": 0}, "on_each_pair's_order": {"agree": 59, "disagree": 2, "too_close_to_tell": 5}}, "r²SCAN+rVV10 against rev-vdW-DF2": {"on_each_member's_sign": {"agree": 12, "disagree": 0}, "on_each_pair's_order": {"agree": 62, "disagree": 0, "too_close_to_tell": 4}, "mean_difference": 0.317, "mean_absolute_difference_as_percent_of_the_mean_size": 11.8, "mean_absolute_difference_in_changes_between_members_as_percent_of_their_mean_size": 14.0}, "optB88-vdW against rev-vdW-DF2": {"on_each_member's_sign": {"agree": 12, "disagree": 0}, "on_each_pair's_order": {"agree": 64, "disagree": 0, "too_close_to_tell": 2}, "mean_difference": -0.0367, "mean_absolute_difference_as_percent_of_the_mean_size": 1.7, "mean_absolute_difference_in_changes_between_members_as_percent_of_their_mean_size": 4.8}, "RPBE against rev-vdW-DF2": {"on_each_member's_sign": {"agree": 12, "disagree": 0}, "on_each_pair's_order": {"agree": 61, "disagree": 1, "too_close_to_tell": 4}, "mean_difference": 1.2, "mean_absolute_difference_as_percent_of_the_mean_size": 44.8, "mean_absolute_difference_in_changes_between_members_as_percent_of_their_mean_size": 18.1}}}]}